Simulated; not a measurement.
{"property": "core-level binding energies and their shifts (XPS)", "surface": "bare Rh(111)", "species": "MoOCl4 (tetrachlorooxomolybdenum), after a reaction on the surface. It is split into Cl2MoO (bonded to the surface's Rh) and 2 × Cl (bonded to the surface's Rh). Within the adsorbate 2 Mo–Cl bonds opened.", "structure_from": "r²SCAN+rVV10 in our DFT code relaxed it, after a search with a learned potential. That search was for the whole adsorbate and met this product on the way, so other products may lie lower, and the barrier to it wasn't calculated. In that functional it lies at -4.97 eV from the clean slab and the free adsorbate.", "series": ["Core levels of the products of the adsorption of compounds of Mo on bare Rh(111), changing the ligands", "Core levels of the products of the adsorption of MoOCl4 on the close-packed faces of bare metals, changing the metal"], "slab": "The slab was cut from the bulk crystal, with 4 atomic layers. The lowest 2 are held at the bulk's places. Here its cell has 64 Rh, Mo, O and 4 Cl in all, on 0.99 nm², which makes 1.01 of the added species per nm².", "definition": "A binding energy is the energy that takes one electron out of that atom's core shell, with the other electrons relaxed and the nuclei held, as in the main line of an X-ray photoelectron spectrum (XPS). It counts from the Fermi level. For a shift from a gas, the clean face's work function is added. A shift is this line less the other, so that a positive one is a higher binding energy. Its initial-state part is the change in the depth of the shell's Kohn–Sham level without a hole, and its final-state part is the rest, which is negative where the hole is better screened. Satellites, multiplets and vibrations are left out.", "method": "Plane-wave PAW DFT in VASP 6.6.1, in r²SCAN, RPBE and PBEsol, all on that one structure, with a cutoff of 450 eV, real-space projectors, Gaussian smearing of 0.15 eV, a Γ-centred 3×3 mesh, and the Coulomb kernel cut off across the vacuum. The PAW files are Rh, Mo_sv, O and Cl_GW. Each energy is the difference of two self-consistent total energies, with and without the hole (ΔSCF). The hole is spherical and has no spin, and the rest of the core is frozen. The runs have no spin. The electron goes to the Fermi level. Our own classical correction, for a charge and its mirror image with the calculated dipole, takes out the repulsion of the hole's periodic images. Charges are Bader's, from critic2, and count the hole's own. They're only a rough guide to a shift, since a hole makes its atom's basin swell, and the border between two atoms of one element moves easily. So a species' gain of Bader electrons overstates what the hole draws from the slab, most of all where its atom is bonded to the surface. A bond here is a distance within about 0.4 Å of the sum of two covalent radii.", "scale": "The calculation gives only differences, so each functional is made to match one measured line of each element, which no shift depends on: Mo 3d5/2 at 227.9 eV from the Fermi level in molybdenum (as given by the X-Ray Data Booklet); Cl 2p3/2 at 207.39 eV in HCl gas (as given by Beach, 1985); O 1s at 539.9 eV in H2O gas (as given by Ozaki et al., 2016); Rh 3d5/2 at 307.2 eV from the Fermi level in rhodium (as given by the X-Ray Data Booklet).", "known_errors": "Our lab check was on faces of metals, clean and with atoms or small molecules. r²SCAN missed 19 measured shifts of the substrate's own top atoms by 0.07 eV on average, or 20% of their mean size (RPBE by 0.06 eV and PBEsol by 0.06 eV), and by 0.1 at most, and had the right sign in 15 of the 15 of 0.2 eV or more. It missed 34 binding energies by 0.20 eV on average, or 0.05% (RPBE by 0.26 eV and PBEsol by 0.27 eV), and by 0.7 at most. In a change of those from one species or surface to another it missed by 0.29 eV, or 23% of the changes' mean size. That met our own marks. It had no case like this one, with such a species on this sort of substrate, so these values' errors may be larger. A transition metal's own line in a compound is less sure: r²SCAN missed 6 measured shifts of Ti, Cr, Fe and Co between gases by 0.45 eV on average, or 18% (HSE06 by 0.30 eV). The scale of Mo is set in a metallic crystal, and carries over to other materials less well. On such scales r²SCAN's binding energies of gases were off from measurements by -0.1 to +0.1 eV for Sn, -1.2 to -0.3 eV for Ti, -1.1 to -0.3 eV for Cr, +0.3 to +0.4 eV for Fe and +0.2 to +0.9 eV for Co (at most 0.3%), and no other element was tested. A distance between such a line and another element's has that error too, and shifts between like compounds should be surer. On the molecules by which we chose the PAW files, r²SCAN's shifts differed on average from those of all-electron PySCF, whose whole core relaxes, by 0.17 eV for Mo (3%; 4 molecules; 0.04 eV in the final-state part alone), 0.09 eV for Cl (3%; 7 molecules; 0.03 eV in the final-state part alone) and 0.03 eV for O (2%; 8 molecules; 0.05 eV in the final-state part alone). No all-electron calculation has tested the frozen core of Rh. In tests on Al, Cu or Ru, a line moved by 0.02 eV on average and 0.07 at most with the holes twice as far apart, at the same coverage (6 holes, in PBEsol); by 0.01 eV on average and 0.02 at most with a finer k-mesh (6 holes, in PBEsol); by 0.04 eV on average and 0.14 at most with a cutoff of 600 eV and exact projectors (6 holes, in r²SCAN). At the top of a tall species the holes' distance moved one by 0.11 eV. No thicker slab of a metal was tested. No shift of a surface species from a free molecule was checked against measurements, and such a one also has the error of the face's vacuum level. The lines are for this coverage, and include the field of the species in the other cells. In three PBEsol tests outside metals, a quarter of the coverage moved a line by 0.14 to 0.37 eV, or 14 to 27% of the species' change to the vacuum level. A line also depends on its structure: bonds 0.02 Å shorter moved one molecule's Hf 4f by 0.22 eV.", "substrate": {"about": "Its own lines are of a hole in a supercell of 64 atoms of the bulk crystal, at the slab's calculated lattice. The scales' crystals have lattices of their own, so even a pure metal's line can differ a little from the one that sets its scale.", "binding_energy_eV": {"Rh 3d5/2": {"r²SCAN": 307.22, "RPBE": 307.22, "PBEsol": 307.22}}, "clean_face's_work_function_eV": {"r²SCAN": 5.14, "RPBE": 4.97, "PBEsol": 5.29}, "work_function_with_the_species_in_r²SCAN_eV": 5.26}, "lines": [{"line": "Mo 3d5/2", "atom": "Mo1", "which_is": "Mo in Cl2MoO, bonded to O and 2 Cl, and to 2 Rh of the surface", "atoms_like_it_with_itself": 1, "bond_lengths_ang": {"O": [1.74], "Cl": [2.27, 2.35], "surface Rh": [2.31, 2.65]}, "height_over_the_clean_face's_outermost_heavy_atom_ang": 2.1, "binding_energy_eV": {"r²SCAN": 229.32, "RPBE": 229.18, "PBEsol": 229.17}, "shifts": [{"from": "free MoOCl4's Mo bonded to O and 4 Cl", "eV": {"r²SCAN": -5.62, "RPBE": -5.41, "PBEsol": -5.08}, "initial-state_part_in_r²SCAN_eV": -2.23, "final-state_part_in_r²SCAN_eV": -3.39}], "in_r²SCAN": {"bader_charge_without_and_with_the_hole_e": [1.76, 1.31], "species'_gain_of_bader_electrons_with_the_hole": 1.23, "correction_for_the_hole's_images_already_included_eV": 0.0}}, {"line": "Cl 2p3/2", "atom": "Cl2", "which_is": "Cl, bonded to 3 Rh of the surface", "atoms_like_it_with_itself": 2, "bond_lengths_ang": {"surface Rh": [2.39, 2.43, 2.47]}, "height_over_the_clean_face's_outermost_heavy_atom_ang": 1.9, "binding_energy_eV": {"r²SCAN": 198.57, "RPBE": 198.65, "PBEsol": 198.71}, "shifts": [{"from": "free MoOCl4's Cl bonded to Mo", "eV": {"r²SCAN": -2.09, "RPBE": -2.06, "PBEsol": -1.81}, "initial-state_part_in_r²SCAN_eV": 0.6, "final-state_part_in_r²SCAN_eV": -2.69}], "in_r²SCAN": {"bader_charge_without_and_with_the_hole_e": [-0.4, 0.0], "species'_gain_of_bader_electrons_with_the_hole": 0.68, "range_of_the_like_atoms'_initial-state_shifts_from_this_one_eV": [0.0, 0.06], "correction_for_the_hole's_images_already_included_eV": 0.0}}, {"line": "O 1s", "atom": "O3", "which_is": "O in Cl2MoO, bonded to Mo, and to Rh of the surface", "atoms_like_it_with_itself": 1, "bond_lengths_ang": {"Mo": [1.74], "surface Rh": [2.13]}, "height_over_the_clean_face's_outermost_heavy_atom_ang": 2.2, "binding_energy_eV": {"r²SCAN": 530.25, "RPBE": 530.28, "PBEsol": 530.45}, "shifts": [{"from": "free MoOCl4's O bonded to Mo", "eV": {"r²SCAN": -3.74, "RPBE": -3.67, "PBEsol": -3.37}, "initial-state_part_in_r²SCAN_eV": -1.03, "final-state_part_in_r²SCAN_eV": -2.71}], "in_r²SCAN": {"bader_charge_without_and_with_the_hole_e": [-0.83, -0.61], "species'_gain_of_bader_electrons_with_the_hole": 0.9, "correction_for_the_hole's_images_already_included_eV": 0.0}}, {"line": "Cl 2p3/2", "atom": "Cl4", "which_is": "Cl in Cl2MoO, bonded to Mo, and to Rh of the surface", "atoms_like_it_with_itself": 1, "bond_lengths_ang": {"Mo": [2.35], "surface Rh": [2.44]}, "height_over_the_clean_face's_outermost_heavy_atom_ang": 2.5, "binding_energy_eV": {"r²SCAN": 198.73, "RPBE": 198.76, "PBEsol": 198.78}, "shifts": [{"from": "free MoOCl4's Cl bonded to Mo", "eV": {"r²SCAN": -1.92, "RPBE": -1.96, "PBEsol": -1.74}, "initial-state_part_in_r²SCAN_eV": 0.56, "final-state_part_in_r²SCAN_eV": -2.48}], "in_r²SCAN": {"bader_charge_without_and_with_the_hole_e": [-0.46, -0.01], "species'_gain_of_bader_electrons_with_the_hole": 0.74, "correction_for_the_hole's_images_already_included_eV": -0.01}}, {"line": "Cl 2p3/2", "atom": "Cl5", "which_is": "Cl in Cl2MoO, bonded to Mo", "atoms_like_it_with_itself": 1, "bond_lengths_ang": {"Mo": [2.27]}, "height_over_the_clean_face's_outermost_heavy_atom_ang": 3.8, "binding_energy_eV": {"r²SCAN": 198.19, "RPBE": 198.24, "PBEsol": 198.26}, "shifts": [{"from": "free MoOCl4's Cl bonded to Mo", "eV": {"r²SCAN": -2.46, "RPBE": -2.48, "PBEsol": -2.26}, "initial-state_part_in_r²SCAN_eV": -0.42, "final-state_part_in_r²SCAN_eV": -2.04}], "in_r²SCAN": {"bader_charge_without_and_with_the_hole_e": [-0.5, 0.03], "species'_gain_of_bader_electrons_with_the_hole": 0.87, "correction_for_the_hole's_images_already_included_eV": -0.06}}, {"line": "Rh 3d5/2", "atom": "Rh6", "which_is": "surface Rh bonded to 9 Rh, and to Cl and Mo of the species", "atoms_like_it_with_itself": 1, "bond_lengths_ang": {"Rh": "2.63 to 2.81", "species Cl": [2.44], "species Mo": [2.65]}, "height_over_the_clean_face's_outermost_heavy_atom_ang": 0.1, "binding_energy_eV": {"r²SCAN": 307.1, "RPBE": 307.09, "PBEsol": 307.08}, "shifts": [{"from": "the substrate's own line", "eV": {"r²SCAN": -0.12, "RPBE": -0.13, "PBEsol": -0.13}, "initial-state_part_in_r²SCAN_eV": -0.23, "final-state_part_in_r²SCAN_eV": 0.11}], "in_r²SCAN": {"bader_charge_without_and_with_the_hole_e": [-0.03, -0.13], "correction_for_the_hole's_images_already_included_eV": 0.0}}, {"line": "Rh 3d5/2", "atom": "Rh7", "which_is": "surface Rh bonded to 9 Rh, and to O of the species", "atoms_like_it_with_itself": 1, "bond_lengths_ang": {"Rh": "2.59 to 2.81", "species O": [2.13]}, "height_over_the_clean_face's_outermost_heavy_atom_ang": 0.1, "binding_energy_eV": {"r²SCAN": 307.11, "RPBE": 307.09, "PBEsol": 307.09}, "shifts": [{"from": "the substrate's own line", "eV": {"r²SCAN": -0.1, "RPBE": -0.13, "PBEsol": -0.13}, "initial-state_part_in_r²SCAN_eV": -0.18, "final-state_part_in_r²SCAN_eV": 0.08}], "in_r²SCAN": {"bader_charge_without_and_with_the_hole_e": [0.1, -0.03], "correction_for_the_hole's_images_already_included_eV": 0.0}}, {"line": "Rh 3d5/2", "atom": "Rh8", "which_is": "surface Rh bonded to 9 Rh, and to Cl of the species", "atoms_like_it_with_itself": 6, "bond_lengths_ang": {"Rh": "2.63 to 2.74", "species Cl": [2.44]}, "height_over_the_clean_face's_outermost_heavy_atom_ang": 0.0, "binding_energy_eV": {"r²SCAN": 306.92, "RPBE": 306.92, "PBEsol": 306.93}, "shifts": [{"from": "the substrate's own line", "eV": {"r²SCAN": -0.3, "RPBE": -0.3, "PBEsol": -0.29}, "initial-state_part_in_r²SCAN_eV": -0.37, "final-state_part_in_r²SCAN_eV": 0.07}], "in_r²SCAN": {"bader_charge_without_and_with_the_hole_e": [0.07, -0.05], "range_of_the_like_atoms'_initial-state_shifts_from_this_one_eV": [-0.12, 0.06], "correction_for_the_hole's_images_already_included_eV": 0.0}}, {"line": "Rh 3d5/2", "atom": "Rh9", "which_is": "surface Rh bonded to 9 Rh, and to Mo of the species", "atoms_like_it_with_itself": 1, "bond_lengths_ang": {"Rh": "2.66 to 2.78", "species Mo": [2.31]}, "height_over_the_clean_face's_outermost_heavy_atom_ang": 0.1, "binding_energy_eV": {"r²SCAN": 307.38, "RPBE": 307.32, "PBEsol": 307.29}, "shifts": [{"from": "the substrate's own line", "eV": {"r²SCAN": 0.16, "RPBE": 0.11, "PBEsol": 0.08}, "initial-state_part_in_r²SCAN_eV": -0.14, "final-state_part_in_r²SCAN_eV": 0.3}], "in_r²SCAN": {"bader_charge_without_and_with_the_hole_e": [-0.19, -0.29], "correction_for_the_hole's_images_already_included_eV": 0.0}}], "agreement_of_the_functionals": {"shifts_whose_sign_they_agree_on": 8, "shifts_whose_sign_they_disagree_on": 0, "other_shifts_within_0.1_eV_of_zero_in_one_or_more": 1, "their_mean_span": "0.19 eV, or 10% of the shifts' mean size"}, "clean_face's_top_atoms'_binding_energies_in_r²SCAN_eV": ["Rh bonded to 9 Rh, 0.0 Å deep: 306.79", "Rh bonded to 12 Rh, 2.2 Å deep: 307.41"], "structure": {"about": "In Å, with z along the outward normal. The atoms with lines are numbered, and the rest of the species and the slab's nearest atoms follow.", "cell_ang": [[10.714, 0.0, 0.0], [-5.357, 9.279, 0.0], [0.0, 0.0, 21.0]], "atoms": ["Mo1 0.00 0.00 0.00", "Cl2 -1.01 -3.78 -0.21", "O3 1.51 -0.85 0.08", "Cl4 0.32 2.29 0.43", "Cl5 -1.36 -0.54 1.74", "Rh6 0.35 1.76 -1.95", "Rh7 1.78 -0.65 -2.02", "Rh8 -3.67 -0.65 -2.05", "Rh9 -1.00 -0.63 -1.99", "Cl -3.77 0.98 -0.22", "Rh -5.05 1.72 -2.07", "Rh -1.00 -5.29 -2.07", "Rh -2.36 -2.92 -2.04", "Rh -2.33 1.74 -2.06", "Rh 0.39 -2.95 -2.08", "Rh 4.37 -0.64 -2.11", "Rh -3.64 -2.15 -4.20", "Rh 1.67 4.03 -2.11", "Rh 3.06 -2.96 -2.11", "Rh 3.01 0.14 -4.23", "Rh -5.01 -2.94 -2.10", "Rh 1.67 -2.17 -4.22", "Rh -0.99 4.06 -2.11", "Rh 3.04 1.70 -2.11", "Rh -5.00 0.15 -4.26", "Rh -2.32 0.16 -4.25", "Rh 0.34 0.17 -4.21", "Rh -1.00 2.45 -4.21", "Rh -0.98 -2.16 -4.25", "Rh 1.69 2.46 -4.24"]}, "run_times": ["the ground state of a slab in VASP, in PBEsol and then RPBE and then r²SCAN (70 atoms): 1,879 s on 16 vCPUs (AMD EPYC).", "a core hole of a slab in VASP, in PBEsol and then RPBE and then r²SCAN, 9 runs (70 atoms): 1,771 to 3,296 s each on 16 vCPUs (AMD EPYC, Intel Xeon)."]}